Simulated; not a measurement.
{"series": "Core levels after adsorption of compounds of C on bare monoclinic ZrO₂(-111)", "what_changes": "the ligands", "about": "These values are gathered from the members' own records, and the series may have further members that aren't given here. A pair of members is compared in the methods that have both. The methods disagree on it if two put it in opposite orders, each by more than any stated margin, and it's otherwise too close to tell if one is within that margin. Signs are counted likewise. A percentage is null where the mean size is within the margin. Agreement between methods doesn't show that they're right.", "quantities": [{"quantity": "F 1s binding energy from the clean face's vacuum level, in eV", "methods_and_checks": ["Plane-wave PAW DFT in VASP 6.6.1, as the difference of total energies with and without a core hole, corrected on a surface for the hole's periodic images. Each functional takes the same structure, which r²SCAN+rVV10 in our DFT code relaxed, mostly from a learned potential's proposal. Each element's binding energies are tied to one measured line, so the functionals' agreement on their size shows little, and it's their changes between members that test them. The runs have a frozen core, and on our test molecules r²SCAN's 2p shifts of Al, Si, P and S were on average 6 to 7% larger than all-electron PySCF's, by up to 0.6 eV, and some metals' were off by as large a share or more. A small shift whose initial- and final-state parts nearly cancel can be off by a larger one. A member with unlike atoms of an element gives the sort that its note names. Unless the quantity names an element, that atom can be of another element from one member to the next, as the one that binds comes first. Outside metals each face has its own zero, its vacuum level, so a change of binding energy between faces includes that of their potentials, and spectra wouldn't show it as it stands. Members can differ in their site and coverage, and their own records have the known errors."], "members": [{"member": "CHF3", "note": "1s of F in CHF3, bonded to C, and to Zr of the surface; its sort is unchecked against measurements", "r²SCAN": 693.74, "HSE06": 693.75, "PBEsol": 693.64}, {"member": "CF4", "note": "1s of F in CF4, bonded to C, and to Zr of the surface; its sort is unchecked against measurements", "r²SCAN": 694.79, "HSE06": 694.82, "PBEsol": 694.62}], "agreement": {"margin": 0.1, "all methods": {"on_each_member's_sign": {"agree": 2, "disagree": 0}, "on_each_pair's_order": {"agree": 1, "disagree": 0}}, "HSE06 against r²SCAN": {"on_each_member's_sign": {"agree": 2, "disagree": 0}, "on_each_pair's_order": {"agree": 1, "disagree": 0}, "mean_difference": 0.02, "mean_absolute_difference_as_percent_of_the_mean_size": 0.0, "mean_absolute_difference_in_changes_between_members_as_percent_of_their_mean_size": 1.9}, "PBEsol against r²SCAN": {"on_each_member's_sign": {"agree": 2, "disagree": 0}, "on_each_pair's_order": {"agree": 1, "disagree": 0}, "mean_difference": -0.135, "mean_absolute_difference_as_percent_of_the_mean_size": 0.0, "mean_absolute_difference_in_changes_between_members_as_percent_of_their_mean_size": 6.7}}}, {"quantity": "shift of the named atom's line from the free molecule's, in eV", "methods_and_checks": ["Plane-wave PAW DFT in VASP 6.6.1, as the difference of total energies with and without a core hole, corrected on a surface for the hole's periodic images. Each functional takes the same structure, which r²SCAN+rVV10 in our DFT code relaxed, mostly from a learned potential's proposal. Each element's binding energies are tied to one measured line, so the functionals' agreement on their size shows little, and it's their changes between members that test them. The runs have a frozen core, and on our test molecules r²SCAN's 2p shifts of Al, Si, P and S were on average 6 to 7% larger than all-electron PySCF's, by up to 0.6 eV, and some metals' were off by as large a share or more. A small shift whose initial- and final-state parts nearly cancel can be off by a larger one. A member with unlike atoms of an element gives the sort that its note names. Unless the quantity names an element, that atom can be of another element from one member to the next, as the one that binds comes first. Outside metals each face has its own zero, its vacuum level, so a change of binding energy between faces includes that of their potentials, and spectra wouldn't show it as it stands. Members can differ in their site and coverage, and their own records have the known errors."], "members": [{"member": "CHF3", "note": "1s of F in CHF3, bonded to C, and to Zr of the surface; counted from free CHF3's F bonded to C; its sort is unchecked against measurements", "r²SCAN": -0.81, "HSE06": -0.81, "PBEsol": -0.91}, {"member": "CF4", "note": "1s of F in CF4, bonded to C, and to Zr of the surface; counted from free CF4's F bonded to C; its sort is unchecked against measurements", "r²SCAN": -0.61, "HSE06": -0.6, "PBEsol": -0.71}], "agreement": {"margin": 0.1, "all methods": {"on_each_member's_sign": {"agree": 2, "disagree": 0}, "on_each_pair's_order": {"agree": 1, "disagree": 0}}, "HSE06 against r²SCAN": {"on_each_member's_sign": {"agree": 2, "disagree": 0}, "on_each_pair's_order": {"agree": 1, "disagree": 0}, "mean_difference": 0.005, "mean_absolute_difference_as_percent_of_the_mean_size": 0.7, "mean_absolute_difference_in_changes_between_members_as_percent_of_their_mean_size": 5.0}, "PBEsol against r²SCAN": {"on_each_member's_sign": {"agree": 2, "disagree": 0}, "on_each_pair's_order": {"agree": 1, "disagree": 0}, "mean_difference": -0.1, "mean_absolute_difference_as_percent_of_the_mean_size": 14.1, "mean_absolute_difference_in_changes_between_members_as_percent_of_their_mean_size": 0.0}}}, {"quantity": "C 1s binding energy from the clean face's vacuum level, in eV", "methods_and_checks": ["Plane-wave PAW DFT in VASP 6.6.1, as the difference of total energies with and without a core hole, corrected on a surface for the hole's periodic images. Each functional takes the same structure, which r²SCAN+rVV10 in our DFT code relaxed, mostly from a learned potential's proposal. Each element's binding energies are tied to one measured line, so the functionals' agreement on their size shows little, and it's their changes between members that test them. The runs have a frozen core, and on our test molecules r²SCAN's 2p shifts of Al, Si, P and S were on average 6 to 7% larger than all-electron PySCF's, by up to 0.6 eV, and some metals' were off by as large a share or more. A small shift whose initial- and final-state parts nearly cancel can be off by a larger one. A member with unlike atoms of an element gives the sort that its note names. Unless the quantity names an element, that atom can be of another element from one member to the next, as the one that binds comes first. Outside metals each face has its own zero, its vacuum level, so a change of binding energy between faces includes that of their potentials, and spectra wouldn't show it as it stands. Members can differ in their site and coverage, and their own records have the known errors."], "members": [{"member": "CHF3", "note": "1s of C in CHF3, bonded to H and 3 F; its own record has a doubt; its sort is unchecked against measurements. Its energy was slow to settle, probably as electrons drifted into a level that the hole pulls down, so every functional's value may include some or all of that transfer.", "HSE06": 298.09, "PBEsol": 297.56}, {"member": "CF4", "note": "1s of C in CF4, bonded to 4 F; its own record has a doubt; its sort is unchecked against measurements. Its energy was slow to settle, probably as electrons drifted into a level that the hole pulls down, so every functional's value may include some or all of that transfer.", "HSE06": 301.57, "PBEsol": 300.83}]}, {"quantity": "shift from the substrate's own line, of a surface atom that the species has changed, in eV", "methods_and_checks": ["Plane-wave PAW DFT in VASP 6.6.1, as the difference of total energies with and without a core hole, corrected on a surface for the hole's periodic images. Each functional takes the same structure, which r²SCAN+rVV10 in our DFT code relaxed, mostly from a learned potential's proposal. Each element's binding energies are tied to one measured line, so the functionals' agreement on their size shows little, and it's their changes between members that test them. The runs have a frozen core, and on our test molecules r²SCAN's 2p shifts of Al, Si, P and S were on average 6 to 7% larger than all-electron PySCF's, by up to 0.6 eV, and some metals' were off by as large a share or more. A small shift whose initial- and final-state parts nearly cancel can be off by a larger one. A member with unlike atoms of an element gives the sort that its note names. Unless the quantity names an element, that atom can be of another element from one member to the next, as the one that binds comes first. Outside metals each face has its own zero, its vacuum level, so a change of binding energy between faces includes that of their potentials, and spectra wouldn't show it as it stands. Members can differ in their site and coverage, and their own records have the known errors."], "members": [{"member": "CHF3", "note": "3d5/2 of surface Zr bonded to 6 O, and to F of the species; its sort is unchecked against measurements", "r²SCAN": 0.21, "HSE06": 0.23, "PBEsol": 0.2}, {"member": "CF4", "note": "3d5/2 of surface Zr bonded to 6 O, and to F of the species; its sort is unchecked against measurements", "r²SCAN": 0.2, "HSE06": 0.22, "PBEsol": 0.19}], "agreement": {"margin": 0.1, "all methods": {"on_each_member's_sign": {"agree": 2, "disagree": 0}, "on_each_pair's_order": {"agree": 0, "disagree": 0, "too_close_to_tell": 1}}, "HSE06 against r²SCAN": {"on_each_member's_sign": {"agree": 2, "disagree": 0}, "on_each_pair's_order": {"agree": 0, "disagree": 0, "too_close_to_tell": 1}, "mean_difference": 0.02, "mean_absolute_difference_as_percent_of_the_mean_size": 9.8, "mean_absolute_difference_in_changes_between_members_as_percent_of_their_mean_size": null}, "PBEsol against r²SCAN": {"on_each_member's_sign": {"agree": 2, "disagree": 0}, "on_each_pair's_order": {"agree": 0, "disagree": 0, "too_close_to_tell": 1}, "mean_difference": -0.01, "mean_absolute_difference_as_percent_of_the_mean_size": 4.9, "mean_absolute_difference_in_changes_between_members_as_percent_of_their_mean_size": null}}}]}